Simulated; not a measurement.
{"pair": "S–Cl", "atomic_numbers": [16, 17], "series": ["Short-range repulsion between S and another atom", "Short-range repulsion between Cl and another atom"], "about": "The energy of two neutral atoms as they're pushed together, over that of the separate atoms in the same method. It sets how an ion scatters and slows in plasma etching, sputtering and implantation. Each value is that of the lowest electronic state found with the nuclei at rest. A real collision can be too fast to stay in that state, and can eject electrons, and in a solid the neighbours change the last few eV.", "method": "All-electron calculations in PySCF, spin-unrestricted, with scalar relativity (spin-free X2C), Gaussian nuclei, density fitting and no spin–orbit coupling. The basis is Dyall's uncontracted all-electron triple-zeta one, to which we added even-tempered diffuse functions, and d and f functions in its gaps. It has no counterpoise correction. Of the functionals, r²SCAN is the main one, and only ωB97M-V has a term for dispersion.", "search": "At each distance r²SCAN searched the spins and the numbers of filled σ, π, δ and φ orbitals, in the like double-zeta basis, with real orbitals and the symmetry C2v. It moved one electron at a time, tried the neighbouring distances' configurations and orbitals, and tried opposite spins on the two atoms. The other methods ranked up to twelve of its configurations within 2 eV of its lowest, in that basis. Its own lowest few and each of theirs were then run in the triple-zeta basis, where each method gives its lowest. They all start from r²SCAN's orbitals, so they can miss a state that it puts higher or lacks, as where Hartree–Fock would part the two spins further, or slide into another of the same symmetry. No solution's stability was tested, so one may be a saddle point, and too high. For each free atom, up to eight within 2 eV were run in every method. A d-block atom was also run from every high-spin filling of its s and d orbitals, and of their hybrids. Under about 100 eV, Hartree–Fock then made a like search of its own for the pair, and gives the lower of its two results. MP2 and CCSD(T) weren't run on that search's states.", "correlated_methods": "CCSD(T) is unrestricted MP2 in the triple-zeta basis, plus the difference between CCSD(T) and MP2 in the double-zeta one, without its highest empty orbitals. For the pair it's the lowest over the configurations that are lowest in r²SCAN, ωB97M-V or MP2. A run with an amplitude over 0.6 has broken down, and isn't counted, for the pair or for an atom. CCSD(T) also needs the same Hartree–Fock determinant in both bases. So under 100 eV it isn't given where a jump in the difference between their MP2 correlation energies suggests otherwise, as at about 0.2% of points. MP2 and CCSD(T) correlate all 33 electrons.", "formulas": "ZBL, Kr–C and Molière aren't calculations of this pair. They're the general screened Coulomb formulas that simulators of sputtering and implantation use, with the last two on Firsov's screening length, as in SDTrimSP's manual (Mutzke et al., report IPP 2019-02).", "numerical_checks": "A sample of 89 pairs was searched again, about twice as widely. Atoms with open d shells are the hardest to search, and there is one such atom in 39 of those pairs, and two in 14. Of the sample's 1845 distances, the second search was over 0.05 eV lower at 5 (at worst by 0.08 eV, for Mg–La at 2.2 Å, or 4% of its energy of 2.11 eV), and the first at 4 (at worst by 0.12 eV, for Br–Zr at 2 Å, or 7.1% of its energy of -1.67 eV). At 24 test geometries of 12 pairs, a much finer grid, exact integrals on the same density, and dropping fewer nearly dependent functions each moved r²SCAN's repulsion by at most 0.004 eV, and at most 0.7%.", "lab_check": "This sort of pair hasn't been checked against measurements, which we have only for pairs of noble gases. Pairs of noble gases missed our check against 26 curves of 14 pairs, which were fitted to the scattering of fast beams between 1954 and 1974, and mostly come from one review (Leonas, Sov. Phys. Usp. 15, 266 (1973)). At the middles of those curves, from 0.4 to 78 eV, r²SCAN's closest approach is off by a mean 5.4% (the mark was 5%, the signed mean is +3.7% and the worst 13%), CCSD(T)'s by 5.4% and the ZBL formula's by 9.7%. In its changes between pairs, of a mean 0.61 Å, r²SCAN is off by 21% (the mark was a third), with the right sign in 219 of the 222 over 0.1 Å.", "free_atoms_in_r²SCAN": {"S": {"spin": 2, "highest_filled_level_eV": -6.39}, "Cl": {"spin": 1, "highest_filled_level_eV": -8.44}}, "energies_eV": [{"distance_Å": 0.15, "r²SCAN": 9745.0, "LDA": 9728.6, "PBE0": 9743.6, "ωB97M-V": 9748.1, "Hartree–Fock": 9757.4, "MP2": 9747.5, "CCSD(T)": 9748.9, "ZBL": 9363.0, "Kr–C": 9639.8, "Molière": 9240.7}, {"distance_Å": 0.2, "r²SCAN": 5606.0, "LDA": 5591.7, "PBE0": 5604.1, "ωB97M-V": 5608.0, "Hartree–Fock": 5615.2, "MP2": 5606.1, "CCSD(T)": 5607.7, "ZBL": 5422.0, "Kr–C": 5648.5, "Molière": 5444.3}, {"distance_Å": 0.25, "r²SCAN": 3533.1, "LDA": 3520.1, "PBE0": 3531.2, "ωB97M-V": 3534.5, "Hartree–Fock": 3540.9, "MP2": 3532.7, "CCSD(T)": 3534.1, "ZBL": 3407.7, "Kr–C": 3607.2, "Molière": 3519.5}, {"distance_Å": 0.3, "r²SCAN": 2414.4, "LDA": 2402.0, "PBE0": 2412.4, "ωB97M-V": 2415.2, "Hartree–Fock": 2421.8, "MP2": 2414.1, "CCSD(T)": 2415.3, "ZBL": 2262.4, "Kr–C": 2435.6, "Molière": 2424.4}, {"distance_Å": 0.35, "r²SCAN": 1750.9, "LDA": 1739.8, "PBE0": 1749.9, "ωB97M-V": 1751.8, "Hartree–Fock": 1761.5, "MP2": 1752.3, "CCSD(T)": 1753.6, "ZBL": 1563.9, "Kr–C": 1710.2, "Molière": 1747.9}, {"distance_Å": 0.4, "r²SCAN": 1246.9, "LDA": 1238.5, "PBE0": 1246.1, "ωB97M-V": 1247.5, "Hartree–Fock": 1254.2, "MP2": 1247.4, "CCSD(T)": 1248.3, "ZBL": 1115.6, "Kr–C": 1236.5, "Molière": 1303.1}, {"distance_Å": 0.45, "r²SCAN": 904.8, "LDA": 897.8, "PBE0": 904.2, "ωB97M-V": 905.3, "Hartree–Fock": 910.6, "MP2": 904.8, "CCSD(T)": 905.5, "ZBL": 816.4, "Kr–C": 914.9, "Molière": 996.2}, {"distance_Å": 0.5, "r²SCAN": 674.1, "LDA": 668.2, "PBE0": 673.8, "ωB97M-V": 674.5, "Hartree–Fock": 679.1, "MP2": 674.0, "CCSD(T)": 674.5, "ZBL": 610.1, "Kr–C": 689.9, "Molière": 776.2}, {"distance_Å": 0.6, "r²SCAN": 403.0, "LDA": 398.5, "PBE0": 402.9, "ωB97M-V": 403.4, "Hartree–Fock": 407.3, "MP2": 403.0, "CCSD(T)": 403.3, "ZBL": 358.3, "Kr–C": 410.4, "Molière": 490.9}, {"distance_Å": 0.7, "r²SCAN": 260.6, "LDA": 256.8, "PBE0": 260.5, "ωB97M-V": 260.9, "Hartree–Fock": 264.4, "MP2": 260.8, "CCSD(T)": 260.9, "ZBL": 221.5, "Kr–C": 256.2, "Molière": 322.3}, {"distance_Å": 0.8, "r²SCAN": 175.1, "LDA": 172.2, "PBE0": 175.1, "ωB97M-V": 175.9, "Hartree–Fock": 178.9, "MP2": 175.6, "CCSD(T)": 176.0, "ZBL": 142.3, "Kr–C": 166.0, "Molière": 216.9}, {"distance_Å": 0.9, "r²SCAN": 117.1, "LDA": 114.3, "PBE0": 116.9, "ωB97M-V": 117.4, "Hartree–Fock": 121.0, "MP2": 117.1, "CCSD(T)": 117.5, "ZBL": 94.12, "Kr–C": 110.7, "Molière": 148.6}, {"distance_Å": 1.0, "r²SCAN": 74.69, "LDA": 72.2, "PBE0": 74.51, "ωB97M-V": 74.9, "Hartree–Fock": 78.2, "MP2": 74.59, "CCSD(T)": 75.03, "ZBL": 63.75, "Kr–C": 75.65, "Molière": 103.2}, {"distance_Å": 1.1, "r²SCAN": 45.66, "LDA": 43.54, "PBE0": 45.53, "ωB97M-V": 45.84, "Hartree–Fock": 48.76, "MP2": 45.59, "CCSD(T)": 46.02, "ZBL": 44.04, "Kr–C": 52.65, "Molière": 72.38}, {"distance_Å": 1.2, "r²SCAN": 26.73, "LDA": 24.94, "PBE0": 26.66, "ωB97M-V": 26.9, "Hartree–Fock": 29.51, "MP2": 26.73, "CCSD(T)": 27.12, "ZBL": 30.94, "Kr–C": 37.21, "Molière": 51.21}, {"distance_Å": 1.3, "r²SCAN": 14.71, "LDA": 13.16, "PBE0": 14.66, "ωB97M-V": 14.85, "Hartree–Fock": 17.22, "MP2": 14.74, "CCSD(T)": 15.11, "ZBL": 22.06, "Kr–C": 26.61, "Molière": 36.49}, {"distance_Å": 1.4, "r²SCAN": 7.18, "LDA": 5.809, "PBE0": 7.161, "ωB97M-V": 7.304, "Hartree–Fock": 9.503, "MP2": 7.253, "CCSD(T)": 7.586, "ZBL": 15.94, "Kr–C": 19.22, "Molière": 26.16}, {"distance_Å": 1.5, "r²SCAN": 2.548, "LDA": 1.305, "PBE0": 2.543, "ωB97M-V": 2.652, "Hartree–Fock": 4.724, "MP2": 2.652, "CCSD(T)": 2.949, "ZBL": 11.66, "Kr–C": 14.0, "Molière": 18.85}, {"distance_Å": 1.6, "r²SCAN": -0.233, "LDA": -1.387, "PBE0": -0.228, "ωB97M-V": -0.149, "Hartree–Fock": 1.835, "MP2": -0.099, "CCSD(T)": 0.16, "ZBL": 8.629, "Kr–C": 10.26, "Molière": 13.64}, {"distance_Å": 1.8, "r²SCAN": -2.679, "LDA": -3.724, "PBE0": -2.652, "ωB97M-V": -2.621, "Hartree–Fock": -0.745, "MP2": -2.481, "CCSD(T)": -2.302, "ZBL": 4.875, "Kr–C": 5.602, "Molière": 7.227}], "closest_approach": {"about": "The turning point of a head-on collision with that energy in the centre-of-mass frame, by interpolating each method's energies.", "values": [{"energy_eV": 1, "distance_Å": {"r²SCAN": 1.548, "LDA": 1.509, "PBE0": 1.548, "ωB97M-V": 1.552, "Hartree–Fock": 1.642, "MP2": 1.553, "CCSD(T)": 1.563, "ZBL": 2.431, "Kr–C": 2.396, "Molière": 2.446}, "formulas'_errors_in_%_of_r²SCAN's_distance": {"ZBL": 57.0, "Kr–C": 54.7, "Molière": 58.0}, "of_the_methods_but_Hartree–Fock": {"spread_in_%_of_r²SCAN's_distance": 3.5, "against_ZBL": "all stop the atoms closer together"}}, {"energy_eV": 3, "distance_Å": {"r²SCAN": 1.488, "LDA": 1.456, "PBE0": 1.487, "ωB97M-V": 1.49, "Hartree–Fock": 1.554, "MP2": 1.49, "CCSD(T)": 1.499, "ZBL": 1.981, "Kr–C": 2.012, "Molière": 2.083}, "formulas'_errors_in_%_of_r²SCAN's_distance": {"ZBL": 33.2, "Kr–C": 35.3, "Molière": 40.0}, "of_the_methods_but_Hartree–Fock": {"spread_in_%_of_r²SCAN's_distance": 2.8, "against_ZBL": "all stop the atoms closer together"}}, {"energy_eV": 10, "distance_Å": {"r²SCAN": 1.357, "LDA": 1.337, "PBE0": 1.356, "ωB97M-V": 1.359, "Hartree–Fock": 1.392, "MP2": 1.358, "CCSD(T)": 1.362, "ZBL": 1.551, "Kr–C": 1.608, "Molière": 1.697}, "formulas'_errors_in_%_of_r²SCAN's_distance": {"ZBL": 14.3, "Kr–C": 18.6, "Molière": 25.1}, "of_the_methods_but_Hartree–Fock": {"spread_in_%_of_r²SCAN's_distance": 1.9, "against_ZBL": "all stop the atoms closer together"}}, {"energy_eV": 30, "distance_Å": {"r²SCAN": 1.179, "LDA": 1.168, "PBE0": 1.179, "ωB97M-V": 1.18, "Hartree–Fock": 1.197, "MP2": 1.179, "CCSD(T)": 1.182, "ZBL": 1.209, "Kr–C": 1.264, "Molière": 1.359}, "formulas'_errors_in_%_of_r²SCAN's_distance": {"ZBL": 2.5, "Kr–C": 7.2, "Molière": 15.2}, "of_the_methods_but_Hartree–Fock": {"spread_in_%_of_r²SCAN's_distance": 1.1, "against_ZBL": "all stop the atoms closer together"}}, {"energy_eV": 100, "distance_Å": {"r²SCAN": 0.936, "LDA": 0.93, "PBE0": 0.936, "ωB97M-V": 0.937, "Hartree–Fock": 0.945, "MP2": 0.936, "CCSD(T)": 0.937, "ZBL": 0.885, "Kr–C": 0.926, "Molière": 1.009}, "formulas'_errors_in_%_of_r²SCAN's_distance": {"ZBL": -5.5, "Kr–C": -1.1, "Molière": 7.7}, "of_the_methods_but_Hartree–Fock": {"spread_in_%_of_r²SCAN's_distance": 0.7, "against_ZBL": "all stop the atoms farther apart"}}, {"energy_eV": 300, "distance_Å": {"r²SCAN": 0.666, "LDA": 0.663, "PBE0": 0.666, "ωB97M-V": 0.667, "Hartree–Fock": 0.67, "MP2": 0.667, "CCSD(T)": 0.667, "ZBL": 0.636, "Kr–C": 0.665, "Molière": 0.718}, "formulas'_errors_in_%_of_r²SCAN's_distance": {"ZBL": -4.6, "Kr–C": -0.1, "Molière": 7.7}, "of_the_methods_but_Hartree–Fock": {"spread_in_%_of_r²SCAN's_distance": 0.5, "against_ZBL": "all stop the atoms farther apart"}}, {"energy_eV": 1000, "distance_Å": {"r²SCAN": 0.434, "LDA": 0.4328, "PBE0": 0.4339, "ωB97M-V": 0.4341, "Hartree–Fock": 0.435, "MP2": 0.434, "CCSD(T)": 0.4341, "ZBL": 0.4171, "Kr–C": 0.4349, "Molière": 0.4493}, "formulas'_errors_in_%_of_r²SCAN's_distance": {"ZBL": -3.9, "Kr–C": 0.2, "Molière": 3.5}, "of_the_methods_but_Hartree–Fock": {"spread_in_%_of_r²SCAN's_distance": 0.3, "against_ZBL": "all stop the atoms farther apart"}}, {"energy_eV": 3000, "distance_Å": {"r²SCAN": 0.2704, "LDA": 0.2698, "PBE0": 0.2703, "ωB97M-V": 0.2704, "Hartree–Fock": 0.2707, "MP2": 0.2704, "CCSD(T)": 0.2704, "ZBL": 0.265, "Kr–C": 0.2727, "Molière": 0.2706}, "formulas'_errors_in_%_of_r²SCAN's_distance": {"ZBL": -2.0, "Kr–C": 0.9, "Molière": 0.1}, "of_the_methods_but_Hartree–Fock": {"spread_in_%_of_r²SCAN's_distance": 0.2, "against_ZBL": "all stop the atoms farther apart"}}]}, "momentum_transfer_cross_section": {"about": "The classical scattering integral of 1 − cos θ over the impact area, at that energy in the centre-of-mass frame, by our own quadrature. A calculated curve counts only where it's positive, so the pair's attraction is left out. The nuclear stopping is the energy that the moving atom loses to one at rest, integrated over the impact area, and so is that area times half its loss in a head-on collision. It's for the elements' mean masses, and leaves out electronic stopping.", "values": [{"energy_eV": 100, "area_Å²": {"r²SCAN": 3.26, "LDA": 3.21, "PBE0": 3.25, "ωB97M-V": 3.26, "Hartree–Fock": 3.32, "MP2": 3.26, "CCSD(T)": 3.26, "ZBL": 3.0, "Kr–C": 3.3, "Molière": 3.89}, "formulas'_errors_in_%_of_r²SCAN's_area": {"ZBL": -7.8, "Kr–C": 1.3, "Molière": 19.4}, "nuclear_stopping": {"S on Cl": {"energy_in_the_laboratory_eV": 190, "eV_Å²": {"r²SCAN": 309.0, "ZBL": 285.0}}, "Cl on S": {"energy_in_the_laboratory_eV": 211, "eV_Å²": {"r²SCAN": 342.0, "ZBL": 316.0}}}}, {"energy_eV": 300, "area_Å²": {"r²SCAN": 1.84, "LDA": 1.83, "PBE0": 1.84, "ωB97M-V": 1.85, "Hartree–Fock": 1.86, "MP2": 1.84, "CCSD(T)": 1.85, "ZBL": 1.61, "Kr–C": 1.77, "Molière": 2.09}, "formulas'_errors_in_%_of_r²SCAN's_area": {"ZBL": -12.4, "Kr–C": -3.9, "Molière": 13.5}, "nuclear_stopping": {"S on Cl": {"energy_in_the_laboratory_eV": 571, "eV_Å²": {"r²SCAN": 525.0, "ZBL": 460.0}}, "Cl on S": {"energy_in_the_laboratory_eV": 632, "eV_Å²": {"r²SCAN": 581.0, "ZBL": 509.0}}}}, {"energy_eV": 1000, "area_Å²": {"r²SCAN": 0.8, "LDA": 0.794, "PBE0": 0.799, "ωB97M-V": 0.8, "Hartree–Fock": 0.804, "MP2": 0.8, "CCSD(T)": 0.8, "ZBL": 0.733, "Kr–C": 0.801, "Molière": 0.894}, "formulas'_errors_in_%_of_r²SCAN's_area": {"ZBL": -8.3, "Kr–C": 0.2, "Molière": 11.9}, "nuclear_stopping": {"S on Cl": {"energy_in_the_laboratory_eV": 1904, "eV_Å²": {"r²SCAN": 759.0, "ZBL": 696.0}}, "Cl on S": {"energy_in_the_laboratory_eV": 2106, "eV_Å²": {"r²SCAN": 840.0, "ZBL": 770.0}}}}, {"energy_eV": 3000, "area_Å²": {"r²SCAN": 0.342, "LDA": 0.34, "PBE0": 0.342, "ωB97M-V": 0.342, "Hartree–Fock": 0.343, "MP2": 0.342, "CCSD(T)": 0.342, "ZBL": 0.317, "Kr–C": 0.341, "Molière": 0.35}, "formulas'_errors_in_%_of_r²SCAN's_area": {"ZBL": -7.4, "Kr–C": -0.4, "Molière": 2.2}, "nuclear_stopping": {"S on Cl": {"energy_in_the_laboratory_eV": 5713, "eV_Å²": {"r²SCAN": 975.0, "ZBL": 903.0}}, "Cl on S": {"energy_in_the_laboratory_eV": 6317, "eV_Å²": {"r²SCAN": 1080.0, "ZBL": 998.0}}}}]}, "electronic_states": {"about": "In r²SCAN. The screening is the energy as a share of the bare nuclei's repulsion. The spin is the excess of electrons with one spin over those with the other, or 2S. Where S² is well over S(S + 1), the determinant mixes several spin states, and its spin needn't be the true ground state's. Other methods' spins are given where their lowest configuration's differs. A dipole is positive if the second atom's end is. The next configuration's energy is over the lowest's, and is given only where one that was run lies within 1 eV. It has to differ in its numbers of σ, π, δ or φ electrons, or of doubly filled orbitals.", "values": [{"distance_Å": 0.15, "screening": 0.373, "electrons": "17 σ, 12 π, 4 δ", "spin": 1, "S²": 0.76, "highest_filled_level_eV": -3.78, "dipole_D": -0.57, "next_configuration_eV": 0.08, "starts_tried": 12}, {"distance_Å": 0.2, "screening": 0.286, "electrons": "17 σ, 12 π, 4 δ", "spin": 1, "S²": 0.75, "highest_filled_level_eV": -2.49, "dipole_D": -0.62, "next_configuration_eV": 0.53, "starts_tried": 6}, {"distance_Å": 0.25, "screening": 0.226, "electrons": "17 σ, 12 π, 4 δ", "spin": 1, "S²": 0.75, "highest_filled_level_eV": -2.31, "dipole_D": -0.82, "next_configuration_eV": 0.49, "starts_tried": 6}, {"distance_Å": 0.3, "screening": 0.185, "electrons": "17 σ, 12 π, 4 δ", "spin": 1, "S²": 0.75, "highest_filled_level_eV": -2.22, "dipole_D": -1.01, "next_configuration_eV": 0.49, "starts_tried": 7}, {"distance_Å": 0.35, "screening": 0.156, "electrons": "17 σ, 12 π, 4 δ", "spin": 1, "S²": 0.75, "highest_filled_level_eV": -7.07, "dipole_D": -0.42, "starts_tried": 8}, {"distance_Å": 0.4, "screening": 0.127, "electrons": "18 σ, 12 π, 3 δ", "spin": 1, "S²": 0.75, "highest_filled_level_eV": -7.98, "dipole_D": 0.24, "starts_tried": 8}, {"distance_Å": 0.45, "screening": 0.104, "electrons": "18 σ, 12 π, 3 δ", "spin": 1, "S²": 0.75, "highest_filled_level_eV": -7.09, "dipole_D": 0.22, "starts_tried": 7}, {"distance_Å": 0.5, "screening": 0.0861, "electrons": "18 σ, 12 π, 3 δ", "spin": 1, "S²": 0.75, "highest_filled_level_eV": -6.03, "dipole_D": 0.22, "starts_tried": 8}, {"distance_Å": 0.6, "screening": 0.0617, "electrons": "18 σ, 12 π, 3 δ", "spin": 1, "S²": 0.75, "highest_filled_level_eV": -3.82, "dipole_D": 0.31, "starts_tried": 13}, {"distance_Å": 0.7, "screening": 0.0466, "electrons": "18 σ, 13 π, 2 δ", "spin": 3, "S²": 3.76, "highest_filled_level_eV": -2.83, "dipole_D": 1.18, "spin_in_other_methods": {"LDA": 1, "ωB97M-V": 1, "MP2": 1, "CCSD(T)": 1}, "next_configuration_eV": 0.16, "starts_tried": 20}, {"distance_Å": 0.8, "screening": 0.0358, "electrons": "18 σ, 14 π, 1 δ", "spin": 3, "S²": 3.76, "highest_filled_level_eV": -3.6, "dipole_D": 1.08, "next_configuration_eV": 0.84, "starts_tried": 17}, {"distance_Å": 0.9, "screening": 0.0269, "electrons": "18 σ, 15 π", "spin": 1, "S²": 0.76, "highest_filled_level_eV": -2.86, "dipole_D": 1.06, "next_configuration_eV": 0.45, "starts_tried": 16}, {"distance_Å": 1.0, "screening": 0.0191, "electrons": "18 σ, 15 π", "spin": 1, "S²": 0.76, "highest_filled_level_eV": -2.98, "dipole_D": 1.09, "starts_tried": 14}, {"distance_Å": 1.1, "screening": 0.0128, "electrons": "18 σ, 15 π", "spin": 1, "S²": 0.76, "highest_filled_level_eV": -3.22, "dipole_D": 1.15, "starts_tried": 11}, {"distance_Å": 1.2, "screening": 0.00819, "electrons": "18 σ, 15 π", "spin": 1, "S²": 0.76, "highest_filled_level_eV": -3.52, "dipole_D": 1.19, "starts_tried": 8}, {"distance_Å": 1.3, "screening": 0.00488, "electrons": "18 σ, 15 π", "spin": 1, "S²": 0.76, "highest_filled_level_eV": -3.87, "dipole_D": 1.2, "starts_tried": 5}, {"distance_Å": 1.4, "screening": 0.00257, "electrons": "18 σ, 15 π", "spin": 1, "S²": 0.76, "highest_filled_level_eV": -4.22, "dipole_D": 1.17, "starts_tried": 5}, {"distance_Å": 1.5, "screening": 0.000976, "electrons": "18 σ, 15 π", "spin": 1, "S²": 0.76, "highest_filled_level_eV": -4.58, "dipole_D": 1.09, "starts_tried": 5}, {"distance_Å": 1.6, "screening": -9.51e-05, "electrons": "18 σ, 15 π", "spin": 1, "S²": 0.76, "highest_filled_level_eV": -4.92, "dipole_D": 0.96, "starts_tried": 5}, {"distance_Å": 1.8, "screening": -0.00123, "electrons": "18 σ, 15 π", "spin": 1, "S²": 0.76, "highest_filled_level_eV": -5.54, "dipole_D": 0.54, "starts_tried": 5}]}, "convergence_with_the_basis": [{"distance_Å": 0.25, "r²SCAN_eV": {"double_zeta": 3567.3, "triple_zeta": 3533.1, "quadruple_zeta": 3530.7}, "triple_over_quadruple_in_%": 0.1}, {"distance_Å": 0.7, "r²SCAN_eV": {"double_zeta": 263.7, "triple_zeta": 260.6, "quadruple_zeta": 260.4}, "triple_over_quadruple_in_%": 0.1}, {"distance_Å": 1.2, "r²SCAN_eV": {"double_zeta": 27.29, "triple_zeta": 26.73, "quadruple_zeta": 26.7}, "triple_over_quadruple_in_%": 0.1}, {"distance_Å": 1.5, "r²SCAN_eV": {"double_zeta": 2.783, "triple_zeta": 2.548, "quadruple_zeta": 2.526}, "triple_over_quadruple_in_%": 0.9}], "against_VASP": {"about": "How close VASP's PAW files can come. These are other runs than those above: r²SCAN without spin and with Fermi smearing of 0.3 eV, for the pair and its atoms, so that both codes treat spin and occupations alike. The values are free energies. VASP had its PBE-made files, a cubic box of 11 Å and the stated cutoff. Its error is against PySCF with all electrons, and includes those of its frozen cores, its overlapping spheres, its cutoff and its box, and that of PySCF's basis. The box's reached 3.5% in tests with Cs, at 3 eV. VASP's error is given as a percentage only where the all-electron repulsion is over 3 eV. A null is a run that didn't converge or finish, as VASP's may not where its spheres overlap far.", "values": [{"distance_Å": 0.7, "all_electrons_eV": 260.4, "VASP_eV": {"S and Cl at 400 eV": 288.6, "S_h and Cl_h at 900 eV": 261.6}, "error_in_%": {"S and Cl at 400 eV": 10.8, "S_h and Cl_h at 900 eV": 0.5}}, {"distance_Å": 0.8, "all_electrons_eV": 175.6, "VASP_eV": {"S and Cl at 400 eV": 200.6, "S_h and Cl_h at 900 eV": 182.5}, "error_in_%": {"S and Cl at 400 eV": 14.2, "S_h and Cl_h at 900 eV": 4.0}}, {"distance_Å": 0.9, "all_electrons_eV": 116.7, "VASP_eV": {"S and Cl at 400 eV": 130.2, "S_h and Cl_h at 900 eV": 120.3}, "error_in_%": {"S and Cl at 400 eV": 11.6, "S_h and Cl_h at 900 eV": 3.1}}, {"distance_Å": 1.0, "all_electrons_eV": 74.23, "VASP_eV": {"S and Cl at 400 eV": 79.46, "S_h and Cl_h at 900 eV": 74.4}, "error_in_%": {"S and Cl at 400 eV": 7.0, "S_h and Cl_h at 900 eV": 0.2}}, {"distance_Å": 1.1, "all_electrons_eV": 45.19, "VASP_eV": {"S and Cl at 400 eV": 46.31, "S_h and Cl_h at 900 eV": 44.41}, "error_in_%": {"S and Cl at 400 eV": 2.5, "S_h and Cl_h at 900 eV": -1.7}}, {"distance_Å": 1.2, "all_electrons_eV": 26.25, "VASP_eV": {"S and Cl at 400 eV": 25.8, "S_h and Cl_h at 900 eV": 25.56}, "error_in_%": {"S and Cl at 400 eV": -1.7, "S_h and Cl_h at 900 eV": -2.6}}, {"distance_Å": 1.3, "all_electrons_eV": 14.21, "VASP_eV": {"S and Cl at 400 eV": 13.45, "S_h and Cl_h at 900 eV": 13.76}, "error_in_%": {"S and Cl at 400 eV": -5.4, "S_h and Cl_h at 900 eV": -3.2}}, {"distance_Å": 1.4, "all_electrons_eV": 6.681, "VASP_eV": {"S and Cl at 400 eV": 6.065, "S_h and Cl_h at 900 eV": 6.393}, "error_in_%": {"S and Cl at 400 eV": -9.2, "S_h and Cl_h at 900 eV": -4.3}}, {"distance_Å": 1.5, "all_electrons_eV": 2.047, "VASP_eV": {"S and Cl at 400 eV": 1.639, "S_h and Cl_h at 900 eV": 1.864}}, {"distance_Å": 1.6, "all_electrons_eV": -0.733, "VASP_eV": {"S and Cl at 400 eV": -0.993, "S_h and Cl_h at 900 eV": -0.851}}, {"distance_Å": 1.8, "all_electrons_eV": -3.165, "VASP_eV": {"S and Cl at 400 eV": -3.287, "S_h and Cl_h at 900 eV": -3.216}}, {"distance_Å": 2.0, "all_electrons_eV": -3.575, "VASP_eV": {"S and Cl at 400 eV": -3.637, "S_h and Cl_h at 900 eV": -3.601}}]}, "run_times": ["a free atom's levels in PySCF, in r²SCAN and then Hartree–Fock, to choose its frozen core, 2 runs (1 atoms): 2 to 3 s each on 16 vCPUs (AMD EPYC).", "all-electron runs of a free atom in PySCF: a search of its configurations in r²SCAN, and then LDA, PBE0, ωB97M-V, Hartree–Fock, MP2 and CCSD(T), 2 runs (1 atoms): 9 to 21 s each on 16 vCPUs (AMD EPYC).", "all-electron runs of the pair at each distance in PySCF: a search of its configurations in r²SCAN, and then LDA, PBE0, ωB97M-V, Hartree–Fock, MP2 and CCSD(T) (2 atoms): 843 s on 16 vCPUs (AMD EPYC).", "a search of the pair's configurations, in all-electron Hartree–Fock in PySCF (2 atoms): 46 s on 16 vCPUs (AMD EPYC).", "all-electron r²SCAN single points without spin in PySCF, of the pair and its atoms (2 atoms): 40 s on 16 vCPUs (Intel Xeon)."]}